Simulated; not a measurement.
{"subject": "ZnSe with I on 3.12% of the Se sites (6.9×10²⁰ cm⁻³)", "series": ["Dopants on 3.12% of the Se sites of ZnSe (6.9×10²⁰ cm⁻³)", "I on Se in ZnSe"], "host": {"name": "ZnSe", "space_group": "F-43m", "conventional_vectors_ang": {"a": [5.667, 0.0, 0.0], "b": [0.0, 5.667, 0.0], "c": [0.0, 0.0, 5.667]}, "about": "Its lattice was relaxed beforehand in our DFT code, with r²SCAN.", "conduction_edge_at": "Γ", "valence_edge_at": "Γ"}, "cell": {"about": "One neutral dopant in a periodic cell with the undoped lattice, so the dopants form an ordered array, all of them substitutional, with no pairs, clusters or compensating defects. It doesn't show whether so much can be dissolved, or how much of it would be active in a real sample. In particular, one neutral dopant can't form a negative DX centre by taking another's electron.", "formula": "Zn32Se31I", "nearest_dopants_apart_ang": 11.3, "vectors_ang": [[11.333, 0.0, 0.0], [0.0, 11.333, 0.0], [0.0, 0.0, 11.333]]}, "structure": {"method": "r²SCAN in VASP 6.6.1 (our patched build), on a k-mesh of 3×3×3, through Γ, with our own optimiser. PBEsol first relaxed 6 starts with no symmetry in a cell of 64 atoms: the dopant on its site, with its neighbours moved out or in, with a bond broken in either of two ways, and shaken. r²SCAN then relaxed the lowest few there, each with the symmetry that it nearly had, and the best once more with no symmetry and a bond stretched. A form with less symmetry is taken only if it's lower by about 0.03 eV. In r²SCAN, a dopant whose valence differs from the replaced atom's began with a moment, and unless one is given lost it, or was lower without it. A hybrid's own relaxation, which wasn't run, might trap a carrier that this leaves free.", "site": "Se site, beside 4 Zn", "point_group": "-43m", "keeps_the_site's_symmetry": true, "dopant's_move_ang": 0.0, "bonds_ang": ["Zn 2.781", "Zn 2.781", "Zn 2.781", "Zn 2.781"], "the_replaced_atom's_bonds_ang": ["Zn 2.454", "Zn 2.454", "Zn 2.454", "Zn 2.454"], "atoms_near_the_dopant_ang": ["I 0.000 0.000 0.000", "Zn 1.606 -1.606 1.606", "Zn 1.606 1.606 -1.606", "Zn -1.606 -1.606 -1.606", "Zn -1.606 1.606 1.606", "Se 0.018 2.862 2.861", "Se -0.018 2.862 -2.861", "Se -0.018 -2.861 2.861", "Se 0.018 -2.861 -2.861", "Se 2.861 0.018 2.861", "Se 2.861 -0.018 -2.861", "Se 2.861 2.862 0.018", "Se 2.861 -2.861 -0.018", "Se -2.861 -0.018 2.861", "Se -2.861 0.018 -2.861", "Se -2.861 2.862 -0.018", "Se -2.861 -2.861 0.018"]}, "lattice_strain": {"method": "r²SCAN in VASP 6.6.1 (our patched build): the doped cell's stress, less the undoped cell's and corrected for the plane waves' cutoff and the forces left on its atoms, over the host's stiffness. This is the strain that would free the cell, to first order, averaged over the dopant's orientations. It includes the free carriers' own effect. The bands below are at the undoped lattice, and the gap's further change is the undoped host's under this strain, in r²SCAN.", "known_error": "Against measured lattices, for 17 dopants in Si, Ge, diamond, GaAs, GaSb and two oxides, the median error in the strain over the dopants' density was 0.25 Å³, or 9%, with every sign right, which passed our check. In those oxides, Nb's in SrTiO₃ was 1% too large, and Sn's in In₂O₃ 37% too small. It has no layered host. ", "mean_linear_strain_percent": 0.62, "linear_strain_over_the_dopants'_density_ang3": 9.02, "gap's_further_change_eV": -0.08}, "bands": {"method": "Each method is a self-consistent run in VASP 6.6.1 (our patched build) on the structure above, with a Gaussian smearing of 0.08 eV and no spin–orbit coupling. Our own script unfolds its orbitals by projecting them on the host's Bloch states. A doped cell's band edge is where most of the weight of the host's edge state has gone, so the dopant's own states may lie in the gap beyond it. Where the dopant splits degenerate states, an edge or valley is the mean of those that fold onto one k-point of the cell. Changes are from the same cell with no dopant, and an edge's own shift is against the mean potential at the cores of the host's atoms beyond the dopant's neighbours. A share on an atom is that of the weight within all the atoms' spheres. Carriers count as free where over half of their orbital (or 35%, if that gives a whole number of them) lies on the host's few states nearest the edge, or nearly all on its nearest dozen, and the edge itself holds some. Two filled orbitals that share one such state evenly count as one. The plane waves reach 430 eV, with the PAW files I_GW, Se_GW and Zn_GW. The undoped host's Fermi surface for that many carriers comes from fine k-meshes of its primitive cell, in the same method, at 0 K, and gives the rigid bands' values. The unfolded band's shift and slope at 2 pairs of k-points then give the values with the dopant, and those with the same carriers in a uniform background in its place. Those points lie away from the array's Bragg planes, on HSE06's surface for the nearest of 0.5, 1, 2 or 3 carriers in the cell. An ordered array also slows an orbital just by mixing in the host's states that it folds nearby, as a random alloy wouldn't. So the slope is divided by that which the same mixture of up to 14 of the nearest would have in the rigid bands. The Fermi level and the edges keep the array's repulsion between those states, except among nearly level ones, whose mean is taken. The optical mass is ne²/ε₀ωp², with ωp unscreened, so a measured plasma edge lies lower by about √ε∞. It has no enhancement by phonons. None of these functionals has the carriers' dynamical screening, which narrows a real doped crystal's gap, and only the hybrid has part of their exchange. The absorption edge is the lowest vertical transition that the carriers don't block, whether or not it's allowed, with no excitons or band tails. The band that holds no carriers is taken to shift as its edge does. The array folds host states near the conduction edge onto each other, and the dopant's self-consistent potential mixes them. The scattering potential is the root-mean-square matrix element between those that first become nearly level, about 1.38 eV from the edge and 0.55 Å⁻¹ apart, times the cell's volume. Where a second band is nearly level at the same wavevector, the mean includes the element with it too, which may be zero by symmetry. In the Born approximation the rate of scattering between them goes as its square. It isn't a mobility, and says nothing of scattering between other states. It's left out where the dopant mixes them strongly with further levels.", "known_error": "The masses missed our check against measured plasma energies: for 10 pairs of host and dopant, HSE06's median error was 32%, and the meta-GGAs' 19 to 34%. In HSE06, Mo in In₂O₃ got no mass, and counts as a miss. P in Ge was within 1%, Sn in In₂O₃ about 10% too light, C in GaAs 45% too heavy, and Nb in SrTiO₃ 65% too light. Two labs' masses for Al in ZnO themselves differ by a factor of 1.8. The rise of the absorption edge, or of the Fermi level over the valence edge, missed our check: for 10 donors in oxides and GaN, HSE06's was always above the measured one, by a median of 0.24 eV, or 82%, and the meta-GGAs' by 0.23 to 0.29 eV. It had the right order in 39 of the 41 pairs of one lab's samples that differ by over 0.05 eV. The gap's narrowing by carriers missed our check: for Si in β-Ga₂O₃ and Zn in GaAs, HSE06 gave only about 12% of that inferred from measurements, and the meta-GGAs about 5%. In our tests on F in ZnO and Al in Si, a cutoff of 620 eV with finer grids moved the meta-GGAs' change of gap, Fermi level and mass by at most 1%. For Al in 54 atoms of Si, a finer k-mesh moved HSE06's by 3%, 1% and under 1%. The array's shape matters. For 147 dopants in two shapes of cell, scaled to one concentration, r²SCAN's change of gap differed by a median of 0.012 eV (28% of it), and for one in ten by over 0.04 eV, or more than its own size. Between two shapes of cell, for 120 donors and acceptors in r²SCAN, the dopant's effect on the Fermi level differed by a median of 0.006 eV (2% of its depth), and for one in ten by over 0.04 eV (9%). Its effect on the mass differed by under 4% of the mass for nine in ten. ", "HSE06, a screened hybrid": {"k_mesh": "2×2×2, shifted off Γ", "spin": "It was run without spin.", "outcome": "Each dopant gives 1 free electron to the host's conduction band, or 6.9×10²⁰ cm⁻³.", "undoped_gap_eV": 2.381, "gap_change_eV": -0.036, "conduction_edge": {"shift_eV": -0.089, "weight_kept_percent": 99, "on_the_dopant_percent": 1.0}, "valence_edge": {"shift_eV": -0.053, "weight_kept_percent": 98, "on_the_dopant_percent": 1.6}, "free_electrons": {"with_the_dopant": {"fermi_level_above_the_conduction_edge_eV": 1.202, "fermi_level_above_the_valence_edge_eV": 3.547, "absorption_edge's_rise_eV": 1.264, "optical_mass_in_electron_masses": 0.365, "unscreened_plasma_energy_eV": 1.61}, "undoped_in_a_uniform_background": {"gap_change_eV": -0.075, "fermi_level_above_the_conduction_edge_eV": 1.217, "absorption_edge's_rise_eV": 1.24, "optical_mass_in_electron_masses": 0.363, "unscreened_plasma_energy_eV": 1.61}, "undoped_with_rigid_bands": {"fermi_level_above_the_conduction_edge_eV": 1.194, "absorption_edge's_rise_eV": 1.292, "optical_mass_in_electron_masses": 0.369, "unscreened_plasma_energy_eV": 1.6}}, "band_at_the_fermi_surface": {"slope_over_the_undoped_band's": 1.01, "at_each_pair_of_k_points": [1.01, 1.01], "with_only_the_seven_nearest_put_down_to_the_array": 1.01, "with_the_array's_own_slowing": 1.0, "weight_kept_percent": 97, "on_the_dopant_percent": 1.2, "mostly_in_its_shell": "p", "on_the_replaced_atom_when_undoped_percent": 1.8}, "scattering_potential_for_electrons_eV_ang3": 8.0}, "r²SCAN, a meta-GGA": {"k_mesh": "6×6×6, shifted off Γ", "spin": "It was run without spin.", "outcome": "Each dopant gives 1 free electron to the host's conduction band, or 6.9×10²⁰ cm⁻³.", "undoped_gap_eV": 1.851, "gap_change_eV": 0.021, "conduction_edge": {"shift_eV": -0.026, "weight_kept_percent": 99, "on_the_dopant_percent": 0.9}, "valence_edge": {"shift_eV": -0.047, "weight_kept_percent": 98, "on_the_dopant_percent": 1.5}, "free_electrons": {"with_the_dopant": {"fermi_level_above_the_conduction_edge_eV": 1.152, "fermi_level_above_the_valence_edge_eV": 3.024, "absorption_edge's_rise_eV": 1.268, "optical_mass_in_electron_masses": 0.392, "unscreened_plasma_energy_eV": 1.56}, "undoped_in_a_uniform_background": {"gap_change_eV": -0.016, "fermi_level_above_the_conduction_edge_eV": 1.167, "absorption_edge's_rise_eV": 1.246, "optical_mass_in_electron_masses": 0.389, "unscreened_plasma_energy_eV": 1.56}, "undoped_with_rigid_bands": {"fermi_level_above_the_conduction_edge_eV": 1.164, "absorption_edge's_rise_eV": 1.258, "optical_mass_in_electron_masses": 0.389, "unscreened_plasma_energy_eV": 1.56}, "rigid_bands'_change_with_spin_orbit_coupling": {"fermi_level's_depth_eV": 0.002, "optical_mass_percent": 0}}, "band_at_the_fermi_surface": {"slope_over_the_undoped_band's": 0.99, "at_each_pair_of_k_points": [0.99, 0.99], "with_only_the_seven_nearest_put_down_to_the_array": 0.99, "with_the_array's_own_slowing": 0.99, "weight_kept_percent": 97, "on_the_dopant_percent": 1.1, "mostly_in_its_shell": "p", "on_the_replaced_atom_when_undoped_percent": 1.7}, "scattering_potential_for_electrons_eV_ang3": 8.0}, "TASK, a meta-GGA made for band gaps": {"k_mesh": "6×6×6, shifted off Γ", "spin": "It was run without spin.", "outcome": "Each dopant gives 1 free electron to the host's conduction band, or 6.9×10²⁰ cm⁻³.", "undoped_gap_eV": 2.813, "gap_change_eV": -0.012, "conduction_edge": {"shift_eV": -0.065, "weight_kept_percent": 98, "on_the_dopant_percent": 0.8}, "valence_edge": {"shift_eV": -0.053, "weight_kept_percent": 98, "on_the_dopant_percent": 1.4}, "free_electrons": {"with_the_dopant": {"fermi_level_above_the_conduction_edge_eV": 1.028, "fermi_level_above_the_valence_edge_eV": 3.829, "absorption_edge's_rise_eV": 1.114, "optical_mass_in_electron_masses": 0.412, "unscreened_plasma_energy_eV": 1.52}, "undoped_in_a_uniform_background": {"gap_change_eV": -0.043, "fermi_level_above_the_conduction_edge_eV": 1.044, "absorption_edge's_rise_eV": 1.099, "optical_mass_in_electron_masses": 0.408, "unscreened_plasma_energy_eV": 1.52}, "undoped_with_rigid_bands": {"fermi_level_above_the_conduction_edge_eV": 1.035, "absorption_edge's_rise_eV": 1.133, "optical_mass_in_electron_masses": 0.411, "unscreened_plasma_energy_eV": 1.52}}, "band_at_the_fermi_surface": {"slope_over_the_undoped_band's": 1.0, "at_each_pair_of_k_points": [1.0, 1.0], "with_only_the_seven_nearest_put_down_to_the_array": 1.0, "with_the_array's_own_slowing": 0.99, "weight_kept_percent": 96, "on_the_dopant_percent": 1.0, "mostly_in_its_shell": "p", "on_the_replaced_atom_when_undoped_percent": 1.7}, "scattering_potential_for_electrons_eV_ang3": 28.0}, "LAK, a meta-GGA made for gaps and bonding": {"k_mesh": "6×6×6, shifted off Γ", "spin": "It was run without spin.", "outcome": "Each dopant gives 1 free electron to the host's conduction band, or 6.9×10²⁰ cm⁻³.", "undoped_gap_eV": 2.323, "gap_change_eV": 0.025, "conduction_edge": {"shift_eV": -0.022, "weight_kept_percent": 99, "on_the_dopant_percent": 0.9}, "valence_edge": {"shift_eV": -0.047, "weight_kept_percent": 98, "on_the_dopant_percent": 1.5}, "free_electrons": {"with_the_dopant": {"fermi_level_above_the_conduction_edge_eV": 1.059, "fermi_level_above_the_valence_edge_eV": 3.408, "absorption_edge's_rise_eV": 1.178, "optical_mass_in_electron_masses": 0.402, "unscreened_plasma_energy_eV": 1.54}, "undoped_in_a_uniform_background": {"gap_change_eV": -0.006, "fermi_level_above_the_conduction_edge_eV": 1.074, "absorption_edge's_rise_eV": 1.162, "optical_mass_in_electron_masses": 0.399, "unscreened_plasma_energy_eV": 1.54}, "undoped_with_rigid_bands": {"fermi_level_above_the_conduction_edge_eV": 1.073, "absorption_edge's_rise_eV": 1.167, "optical_mass_in_electron_masses": 0.398, "unscreened_plasma_energy_eV": 1.54, "states_at_the_fermi_level_per_eV_cm3": 2.2e+21}}, "band_at_the_fermi_surface": {"slope_over_the_undoped_band's": 0.99, "at_each_pair_of_k_points": [0.99, 0.99], "with_only_the_seven_nearest_put_down_to_the_array": 0.99, "with_the_array's_own_slowing": 0.98, "weight_kept_percent": 96, "on_the_dopant_percent": 1.1, "mostly_in_its_shell": "p", "on_the_replaced_atom_when_undoped_percent": 1.7}, "scattering_potential_for_electrons_eV_ang3": 22.0}}, "run_times": ["PBEsol relaxation of a doped cell in VASP, 6 runs (64 atoms): 405 to 924 s each on 8 vCPUs (AMD EPYC).", "r²SCAN relaxation of a doped cell in VASP, 2 runs (64 atoms): 1,094 to 5,227 s each on 32 vCPUs (Intel Xeon).", "r²SCAN bands of the doped cell in VASP (64 atoms): 1,054 s on 32 vCPUs (AMD EPYC).", "r²SCAN stress of the doped cell in VASP (64 atoms): 1,516 s on 32 vCPUs (AMD EPYC).", "r²SCAN stress of the undoped cell in VASP (64 atoms): 1,134 s on 32 vCPUs (AMD EPYC).", "r²SCAN bands of the undoped cell in VASP (64 atoms): 1,115 s on 32 vCPUs (AMD EPYC).", "r²SCAN bands of the undoped cell with carriers in a uniform background in VASP (64 atoms): 833 s on 32 vCPUs (AMD EPYC).", "TASK bands of the doped cell in VASP (64 atoms): 1,235 s on 32 vCPUs (Intel Xeon).", "TASK bands of the undoped cell in VASP (64 atoms): 1,300 s on 32 vCPUs (AMD EPYC).", "TASK bands of the undoped cell with carriers in a uniform background in VASP (64 atoms): 726 s on 32 vCPUs (AMD EPYC).", "LAK bands of the doped cell in VASP (64 atoms): 925 s on 32 vCPUs (AMD EPYC).", "LAK bands of the undoped cell in VASP (64 atoms): 1,031 s on 32 vCPUs (AMD EPYC).", "LAK bands of the undoped cell with carriers in a uniform background in VASP (64 atoms): 940 s on 32 vCPUs (AMD EPYC).", "HSE06 bands of the doped cell in VASP (64 atoms): 4,315 s on 32 vCPUs (AMD EPYC).", "HSE06 bands of the undoped cell in VASP (64 atoms): 3,588 s on 32 vCPUs (AMD EPYC).", "HSE06 bands of the undoped cell with carriers in a uniform background in VASP (64 atoms): 3,774 s on 32 vCPUs (Intel Xeon)."]}